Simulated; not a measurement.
{"formula": "MnPd3Ag2", "space_group": "Cmmm", "property": "magnetic ground state among collinear orders", "method": {"name": "r²SCAN", "program": "dft", "known_error": "On metals of V to Ni other than oxides and halides in our tests, it told rightly whether a magnet has a net moment or is an antiferromagnet in 82 of 96, made strong magnets' net moments 14% too large on average, and gave moments to 13 of 22 that have no magnetic order. Its competing phases and elements may have used any of our builds. Put on one zero, their energies agreed within 0.13 meV per atom in nine of ten, but about one magnetic run in fifty ended in another state."}, "notes": ["The moments are spins alone, and a site's is that within a sphere whose radius is about 0.4 of its atom's shortest bond.", "A label such as Pd1 counts that element's sites, in the structure's order.", "Plain r²SCAN's moments in the antiferromagnetic metals that we tested were about right where the measured ones are large, but 1 to 2 μB too high where those are about 2 μB or less. Plain r²SCAN also gives moments, small or large, to many metals that have no magnetic order."], "caution": "Some of these results are doubtful; see the notes after them.", "values": {"magnetic_order": "antiferromagnetic", "kind_of_order_is_decided_in_this_method": true, "net_moment_μB_per_formula_unit": 0.0, "site_moments_μB": {"Mn": [4.17, -4.17], "Pd1": [0.08, -0.08], "Pd2": [0.04, -0.04], "Ag1": [0.04, -0.04]}, "list_of_orders": [{"order": "the ground state's order (spins opposed in all of the Mn–Mn pairs at 3.00 Å, none at 4.00 Å and all at 7.40 Å)", "energy_meV_per_magnetic_atom": -60}, {"order": "spins opposed in all of the Mn–Mn pairs at 3.00 Å, all at 4.00 Å and all at 7.40 Å", "energy_meV_per_magnetic_atom": -48}, {"order": "spins opposed in all of the Mn–Mn pairs at 3.00 Å, all at 4.00 Å and none at 7.40 Å", "energy_meV_per_magnetic_atom": -44}, {"order": "spins opposed in half of the Mn–Mn pairs at 3.00 Å, none at 4.00 Å and none at 7.40 Å", "energy_meV_per_magnetic_atom": -22}, {"order": "parallel spins", "energy_meV_per_magnetic_atom": 0}]}, "structure": {"cell": {"a": 4.113, "b": 12.364, "c": 7.387}, "sites": [["Mn", "4i", 0, 0.1645, 0], ["Pd", "4k", 0, 0, 0.2431], ["Pd", "8n", 0, 0.3302, 0.2348], ["Ag", "2b", 0.5, 0, 0], ["Ag", "2c", 0.5, 0, 0.5], ["Ag", "4j", 0, 0.1674, 0.5]], "relaxed_in": "r²SCAN", "starting_structure": "a calculated one from the Alexandria database"}, "ground_state": {"method": "r²SCAN", "program": "dft", "energy_above_hull_meV_per_atom": 22}, "notes_on_the_results": {"notes": ["By their coarse meshes of k-points, the list's energies can be several meV off.", "Spins are opposed in all of the Mn–Mn pairs at 2.95 Å and in none at 4.07 Å.", "This is the lowest state found from 12 collinear starts. The list's distances and energies, per Mn, are from rougher runs with fewer k-points, on the structure relaxed from parallel spins. With the two compared states relaxed and with the full k-points, this state lies 64 meV per Mn below parallel spins. The list leaves out further states, from −22 up."]}}